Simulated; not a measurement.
{"formula": "YAu", "space_group": "Pm-3m", "property": "relaxed structure and ground state", "method": {"name": "r²SCAN", "program": "ABINIT 10.8.3", "in_general": "The crystal is relaxed with density functional theory in ABINIT, a plane-wave PAW code, using r²SCAN, a meta-GGA functional, with spin. DFT starts from a learned potential's guess (PET-MAD or PET-OMat) where that lies near the starting structure, and from the starting structure too where the guess goes far. A few collinear magnetic orders are tried wherever a moment survives, and the relaxation keeps the starting symmetry unless such an order lowers it. All this is at 0 K, for perfectly ordered crystals, without zero-point energy, spin–orbit coupling, a Hubbard U or long-range dispersion forces. ABINIT's PAW files are the JTH set, which was made with PBE."}, "structure": {"cell": {"a": 3.585}, "sites": [["Y", "1a", 0, 0, 0], ["Au", "1b", 0.5, 0.5, 0.5]], "relaxed_in": "r²SCAN", "starting_structure": "a measured one from the Crystallography Open Database", "before_relaxation": {"space_group": "Pm-3m", "cell": {"a": 3.559}, "sites": [["Y", "1a", 0, 0, 0], ["Au", "1b", 0.5, 0.5, 0.5]]}}, "values": {"volume_Å3_per_atom": 23.03, "density_g_per_cm3": 10.3, "formation_energy_eV_per_atom": -0.924, "band_gap_eV": 0.0, "magnetic_order": "none"}, "measured": ["Measured at an unlisted temperature: a = 3.559 Å (Chao et al., Journal of Applied Physics, 1963; COD 1510318). The relaxed volume is 2.2% larger."], "notes_on_the_results": {"notes": ["Relaxed YAu: space group Pm-3m, 2 atoms in the primitive cell, 23.03 Å³ per atom, 10.30 g/cm³", "Neighbours: Y has 8 Au at 3.10 Å and 6 Y at 3.58 Å. Au has 8 Y at 3.10 Å and 6 Au at 3.58 Å.", "Formation energy: −0.924 eV per atom, from hcp Y (space group P6_3/mmc, ferromagnetic in r²SCAN, unlike the real metal; the moments lower it by about 40 meV per atom) and fcc Au (space group Fm-3m).", "Magnetism: no moments. No lower state came from starting with parallel spins.", "Band gap (r²SCAN): none, so it is a metal. The density of states at the Fermi level, averaged over about 0.1 eV, is 0.50 per eV per atom."]}, "run_times": {"this_calculation": ["ABINIT, r²SCAN single point, 3 runs (2 atoms, light settings): from 42 s (5×5×5 k-mesh, spin-polarised) to 2.1 min (864 k-points, spin-polarised) on 16 vCPUs (AMD EPYC), summing to 3.6 min.", "The learned potential PET-OMat, finite-difference Hessian to precondition DFT's relaxation, 2 runs (2 atoms): 8 s each on 4 vCPUs (Intel Xeon).", "ABINIT, r²SCAN relaxation, 2 runs (2 atoms, 2 steps): 1.9 min (2,916 k-points) and 2.0 min (11×11×11 k-mesh) on 16 vCPUs (AMD EPYC).", "ABINIT, r²SCAN single point with band energies (2 atoms, 11×11×11 k-mesh, bands at 118 k-points): 2.2 min on 16 vCPUs (AMD EPYC).", "Together these used 2.6 vCPU-hours."]}}